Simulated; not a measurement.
{"material": "amorphous Zn₅₂Ga₂₄Al₁₇Zr₇ oxide", "nominal_atomic_percent": {"Al": 7.47, "Ga": 10.55, "O": 56.04, "Zn": 22.86, "Zr": 3.08}, "how_its_cells_were_made": "The learned potential PET-MAD-S 1.6 cooled 6 melts of about 100 atoms (starting temperature 3100 to 3600 K) at 67 to 80 K/ps, with its pressure corrected to DFT's, to 45% of their starting temperature, and then to 300 K in a few ps. VASP, in r²SCAN+rVV10 without spin, then relaxed each glass's atoms and volume at 0 K. Springs kept the hot anions from pairing. So fast a quench leaves more disorder than a real glass has, and the composition may really crystallise or unmix.", "cell": "Number 6 of 6. One cell's values scatter about the glass's.", "atoms_in_the_cell": {"Al": 8, "Ga": 10, "O": 56, "Zn": 23, "Zr": 3}, "structure": {"method": "A learned potential's quench, last relaxed in r²SCAN+rVV10 by our DFT code.", "cubic_cell_side_angstrom": 10.625, "positions_angstrom": {"Al": [[6.2, 2.52, 9.79], [1.81, 4.95, 1.62], [5.57, 2.8, 5.16], [9.0, 6.64, 5.03], [7.9, 5.73, 2.4], [3.31, 8.48, 7.14], [5.1, 0.57, 7.54], [2.15, 6.37, 9.42]], "Ga": [[7.23, 5.97, 9.84], [2.91, 3.6, 5.64], [5.41, 8.52, 0.64], [8.21, 8.81, 2.02], [4.24, 0.89, 0.89], [0.46, 9.03, 5.87], [9.91, 0.55, 3.54], [8.39, 2.66, 5.01], [0.35, 7.66, 2.94], [0.69, 9.76, 1.21]], "O": [[1.64, 4.95, 5.54], [0.03, 2.38, 8.53], [9.2, 5.5, 3.64], [1.95, 6.45, 0.52], [10.16, 7.91, 4.56], [3.78, 10.08, 7.64], [8.77, 2.8, 0.77], [7.53, 2.25, 8.66], [3.48, 5.15, 9.19], [7.07, 9.29, 0.67], [6.62, 4.57, 2.62], [1.2, 10.42, 7.41], [9.4, 2.36, 3.5], [6.7, 2.06, 3.92], [3.72, 0.81, 2.67], [1.67, 8.93, 2.55], [2.18, 8.2, 5.8], [6.28, 4.25, 10.13], [4.17, 3.32, 4.15], [9.01, 10.62, 9.23], [7.39, 7.37, 2.83], [4.36, 9.87, 0.01], [4.93, 1.95, 8.66], [6.38, 5.61, 7.96], [0.22, 0.72, 1.94], [9.88, 8.63, 7.19], [1.51, 6.21, 3.02], [0.24, 0.06, 5.01], [5.08, 1.27, 5.92], [10.09, 3.1, 5.92], [5.58, 6.86, 10.39], [6.52, 10.07, 7.78], [2.22, 1.91, 5.13], [8.39, 5.8, 0.72], [7.33, 7.07, 5.55], [0.8, 4.02, 0.34], [4.52, 6.25, 4.47], [9.07, 4.69, 8.71], [8.3, 0.98, 5.8], [1.19, 9.51, 10.15], [0.75, 6.02, 8.5], [2.05, 3.16, 7.41], [8.04, 7.44, 9.04], [9.94, 8.4, 1.56], [4.82, 7.51, 6.83], [5.7, 9.46, 4.73], [3.54, 4.56, 1.64], [7.05, 3.83, 5.77], [5.85, 1.81, 0.74], [4.59, 7.98, 2.15], [4.58, 4.04, 6.46], [2.79, 1.39, 10.44], [2.96, 7.75, 8.7], [1.27, 3.59, 2.81], [9.65, 5.74, 6.36], [8.4, 10.19, 3.2]], "Zn": [[4.78, 4.83, 3.06], [7.12, 2.71, 2.05], [2.83, 7.64, 1.71], [3.83, 3.49, 8.27], [10.45, 2.66, 1.78], [6.46, 8.68, 6.44], [7.68, 9.24, 9.45], [9.58, 4.51, 10.59], [0.16, 4.35, 4.25], [10.59, 9.61, 8.71], [2.63, 2.28, 3.16], [4.66, 5.0, 0.22], [4.73, 6.7, 8.65], [2.82, 10.21, 9.39], [8.14, 0.62, 7.6], [5.66, 7.78, 3.71], [4.4, 0.24, 4.32], [9.55, 6.92, 8.01], [9.17, 1.85, 9.78], [2.51, 6.54, 4.78], [7.56, 3.97, 7.75], [1.48, 2.54, 9.84], [7.1, 0.17, 4.47]], "Zr": [[0.84, 1.48, 6.53], [0.14, 4.41, 7.47], [5.81, 5.75, 6.07]]}}, "density": {"method": "The volume that VASP's r²SCAN+rVV10 gave after the learned potential's quench.", "known_error": "It was 4% from the measured density (root mean square) in 45 oxide glasses and dense films.", "g_per_cm3": 4.96}, "thermal_conductivity": {"method": "Calculated by the harmonic theory of Allen and Feldman, in r²SCAN+rVV10 without spin, by our plane-wave PAW DFT code. That relaxed the cell's atoms again at its volume, to 0.003 eV/Å, and found its force constants by perturbation theory, at 500 eV and Γ. They were interpolated to 4×4×4 wavevectors, with the long-ranged forces of the Born charges. A mode's diffusivity sums its couplings to the others by the heat flux, and we gave that sum's delta function a Gaussian's standard deviation of 1.1 meV, which is four spacings of the lower half of the modes. The modes have Bose–Einstein statistics, and the structure is frozen at every temperature. Anharmonicity, the long free paths of sound waves, any electrons' heat and a film's interfaces are left out.", "known_error": "It usually reads low, and it failed its check on films. For about 55 bulk oxide glasses at room temperature, it gave a median 0.8 of the measured value, and 0.65 to 1.1 for eight in ten. About a quarter of those were measured as diffusivities, which we multiplied by our own heat capacities. For 19 oxide and nitride films the median was 0.8 too, but that range was 0.5 to 1.6, and it predicted the changes between one laboratory's films no better than assuming none. In–Zn and In–Ga–Zn oxides read 0.45 to 0.75, and no oxide of Hf or Zr could be checked. Other temperatures are nearly unchecked, and the cold values can be much lower still, as Si₃N₄'s was at 100 K.", "at_300_k_w_per_m_k": 0.795, "along_x_y_and_z_at_300_k_w_per_m_k": [0.797, 0.782, 0.805], "by_temperature_w_per_m_k": {"100 K": 0.443, "150 K": 0.584, "200 K": 0.68, "250 K": 0.747, "300 K": 0.795, "400 K": 0.854, "500 K": 0.887, "600 K": 0.906}}, "dielectric_response": {"method": "Perturbation theory in r²SCAN+rVV10 by our DFT code, on a shifted 2×2×2 mesh, with the ions' part from the harmonic modes at Γ. One soft mode can dominate that part in a cell.", "known_error": "These weren't themselves checked against measurements. In 356 oxide cells both constants were a median 2% above those of a method in VASP, whose static constant erred by about 25% against measured oxides. That one was 1.6 to 1.8 times too high for five of nine films with much La or Zr, and only 0.4 to 0.6 of the four highest measured constants, those of Nb₂O₅, SrTa₂O₆, LaLuO₃ and a bismuth borate.", "electronic_dielectric_constant": 3.68, "static_dielectric_constant": 13.6, "mean_born_charges_e": {"Al": 2.78, "Ga": 2.91, "O": -2.03, "Zn": 2.08, "Zr": 4.76}}, "run_times": ["r²SCAN+rVV10 relaxation, perturbation theory with a field and Allen–Feldman sums in our DFT code (100 atoms): 533 s on 16 vCPUs (AMD EPYC)."]}